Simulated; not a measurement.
{"formula": "BaBi2O4", "space_group": "C2/m", "property": "point defect", "of": {"defect": "interstitial Ba"}, "method": {"name": "HSE06 supercell at one k-point, with the atoms held where r²SCAN+rVV10 left them after a search in PBEsol, and corrected for its size", "program": "VASP 6.6.1, with our DFT code for the band gap and the permittivities, and pydefect 0.10.1 for the correction", "known_error": "This sort of defect wasn't checked systematically, but donors' levels deeper than 0.1 eV were 0.3 eV from measured ones on average, and anion vacancies' 0.5 eV."}, "notes": ["Charges from +2 to 0 were calculated, in a supercell of 56 atoms whose images lie 10.7 Å apart. There, at one mean-value k-point, away from Γ, VASP relaxed seven defect structures with PBEsol, and then, with r²SCAN+rVV10, the best at each charge that the defect held. A relaxation stops, often at its first step in the second functional, once it is predicted to gain under 4 meV more in the first or 8 meV in the second, and that gain is counted. One that runs out of steps may have up to 50 meV left. The size correction (after Kumagai and Oba) uses a static permittivity of 9 to 38 by axis.", "Only its likeliest places were calculated, so a lower one may have been missed. Only the nearest neighbours are listed, so longer bonds may be left out.", "A shallow level's depth isn't the hybrid's own, since the model takes its mass and permittivity from the study in r²SCAN. In such a compound of Bi, HSE06's gap may be too wide as well as too narrow, and the levels' depths err with it.", "The remaining notes are on the crystal's structure and ground state.", "Without spin–orbit coupling, a wide gap in r²SCAN+rVV10 of an oxide of Bi is typically within about 10% of the measured edge of absorption.", "With spin–orbit coupling a gap in r²SCAN+rVV10 is usually too narrow, so it needn't be nearer the real one than the gap without."], "caution": "Some of these results are doubtful; see the notes after them.", "structure": {"cell": {"a": 19.614, "b": 4.425, "c": 6.076, "beta": 91.65}, "sites": [["Ba", "4i", 0.232, 0, 0.2672], ["Bi", "4i", 0.0993, 0, 0.8142], ["Bi", "4i", 0.4296, 0, 0.736], ["O", "4i", 0.0843, 0, 0.165], ["O", "4i", 0.2022, 0, 0.8403], ["O", "4i", 0.3367, 0, 0.5785], ["O", "4i", 0.4033, 0, 0.0739]], "relaxed_in": "r²SCAN+rVV10", "starting_structure": "a calculated one, made by putting other elements into a structure from the Materials Project or the Crystallography Open Database and relaxing it with the learned potential PET-OMat"}, "values": {"host_band_gap_eV": 3.72, "stable_charges": [2, 1, 0], "further_charges_may_be_stable": true, "transition_levels": [{"charges": "+2/+1", "above_valence_band_eV": 3.62, "below_conduction_band_eV": 0.1, "kind": "shallow donor"}, {"charges": "+1/0", "above_valence_band_eV": 3.69, "below_conduction_band_eV": 0.03, "kind": "shallow donor"}]}, "ground_state": {"method": "r²SCAN+rVV10", "program": "our DFT code", "energy_above_hull_meV_per_atom": 0, "magnetic_order": "none"}, "notes_on_the_results": {"notes": ["VASP then ran HSE06 on three of the defect's structures and on the perfect cell, with the atoms held. Those are the states that were stable in r²SCAN or might become so, and the hybrid hasn't tested any other charge. The valence-band top is the perfect cell's highest level, moved by r²SCAN's step from its k-point to the true top, and the gap of 3.7 eV is HSE06's by our DFT code. These values leave out spin–orbit coupling, which narrows the ground state's gap by 0.16 eV.", "As the Fermi level rises through the gap, the defect's charge goes from +2 to +1, then 0. (+2/+1) is shallow: no deeper state of its electron was found, and a hydrogen-like model with a calculated band mass of 0.47 free-electron masses binds it by roughly 0.1 eV. (+1/0) is shallow: no deeper state of its electron was found, and a hydrogen-like model with a calculated band mass of 0.47 free-electron masses binds it by roughly 0.025 eV. No negative state was found to be stable in the gap.", "Counting from the valence-band top, the study from r²SCAN+rVV10's energies, in the same gap, has (+2/+1) shallow, about 0.1 eV from the conduction-band bottom by a hydrogen-like model; (+1/0) shallow, about 0.025 eV from the conduction-band bottom by a hydrogen-like model.", "At a charge of +2, it has 6 O at 2.50 to 2.75 Å, and one Ba atom has moved 1.2 Å away from it.", "In HSE06 some of the charge is in a band at a charge of +1, so that state is left out.", "No run was made at a negative charge, since the search stops where PBEsol shows no level of the defect's own for more electrons, so such a state isn't ruled out.", "These further numbers aren't settled. A state at a charge of +1 isn't counted, since some of the charge is in a band. If it is counted, then by HSE06's own states, at +2, +1 and 0, (+2/+1) lies 0.46 eV below the conduction-band bottom. The energy of so spread an electron depends on the cell. At its one k-point, the perfect crystal's lowest empty level lies 0.01 eV above the conduction-band bottom, and the electron gains up to 0.12 eV by exchange with itself.", "The remaining notes are on the crystal's structure and ground state.", "The crystal's relaxation moved far from the starting structure."]}, "run_times": {"this_property": ["Our DFT code, r²SCAN single point (14 atoms, 36 k-points): 8 s on 4 vCPUs (AMD EPYC 9R45).", "Our DFT code, r²SCAN single point (14 atoms, 144 k-points): 12 s on 16 vCPUs (AMD EPYC).", "Our DFT code, r²SCAN single point with band energies, 4 runs (14 atoms): from 13 s (100 k-points, bands at 4 k-points) to 29 s (36 k-points, bands at 90 k-points) on 4 vCPUs (Intel Xeon), summing to 86 s.", "Our DFT code, HSE06 single point with band energies (14 atoms, 25 k-points, bands at 6 k-points): 93 s on 16 vCPUs (AMD EPYC).", "Our DFT code, r²SCAN DFPT Γ-point phonons, permittivity and Born charges with their ground state (14 atoms, 36 k-points, further k-points of its own for the field's response): 1.7 min on 4 vCPUs (Intel Xeon 6975P-C).", "pydefect, finite-size charge corrections, 9 runs: 2 to 3 s each on 4 vCPUs (AMD EPYC), summing to 22 s.", "Its runs, timed or not, include those on the perfect crystal, and the semilocal search for the defect's structures."]}}